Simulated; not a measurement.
{"formula": "Ca3Ge5", "space_group": "P-62m", "property": "optical response and colour of a metal", "method": {"name": "r²SCAN", "program": "dft", "known_error": "In our tests on 21 metals, its reflectance near 633 nm missed the measured one by 4 percentage points in the median, but by 19 to 28 in copper, TiN and AuAl₂, and in an earlier test by 38 in VN."}, "notes": ["The spectrum is that of independent particles, without local fields or spin–orbit coupling. The free electrons' damping isn't calculated, but taken as 0.1 eV. The transitions between bands are smeared by 0.1 eV, and their lifetimes, which would smooth peaks and dips, are left out.", "The lowest plasmon is taken as the first energy at which ε₁ rises through zero with an ε₂ under 2, or under 5 if that zero is sharp. The strongest peak of energy loss can lie far higher. Over 8 eV ε₁ often grazes zero, so the plasmon can be many eV wide, and another zero could have counted. Its energy hasn't been tested against measurement."], "caution": "The crystal's structure or ground state is in some doubt; see the notes after the results.", "structure": {"cell": {"a": 7.065, "c": 4.347}, "sites": [["Ca", "3f", 0.344, 0, 0], ["Ge", "2d", "1/3", "2/3", 0.5], ["Ge", "3g", 0.7043, 0, 0.5]], "relaxed_in": "r²SCAN", "starting_structure": "a guess, made by putting other elements into another crystal's structure, and relaxing or resizing it with learned potentials"}, "values": {"unscreened_plasma_energy_of_free_electrons_eV": 3.07, "least_unscreened_plasma_energy_over_polarisations_eV": 2.81, "polarisation_of_plasmon_and_onset": "along c", "lowest_plasmon_eV": 14.43, "interband_onset_eV": 0.53, "reflectance_percent": {"450 nm": 48, "550 nm": 48, "633 nm": 44, "650 nm": 44}, "permittivity_at_633_nm": {"ε1": 12, "ε2": 23}, "dip_in_reflectance": {"wavelength_nm": 700, "reflectance_percent": 43}, "interband_ε2": {"0.5 eV": 8.0, "0.75 eV": 20, "1 eV": 15, "1.25 eV": 9.4, "1.5 eV": 11, "2 eV": 23, "3 eV": 14, "5 eV": 7.3}, "colour_CIELAB": {"L*": 74, "a*": -3, "b*": -2, "C*": 3}, "sunlight_absorbed_by_an_opaque_piece_percent": 52, "daylight_through_a_10_nm_film_percent": 32, "width_of_hyperbolic_range_eV": 0.0, "absorption_of_a_small_sphere_in_water_um2_per_um3": {"400 to 700 nm": 11, "700 to 1350 nm": 7.7}, "mean_interband_ε2_from_800_to_2500_nm": 13}, "ground_state": {"method": "r²SCAN", "program": "dft", "energy_above_hull_meV_per_atom": 55, "magnetic_order": "none"}, "notes_on_the_results": {"notes": ["A reflectance is a flat surface's at normal incidence, and the colour is that of its mirror reflection in daylight. They and ε are means over polarisations. The film is free-standing, and the sunlight is AM1.5G. The sphere is far smaller than the wavelength, and a value for a range is a mean over photon energy. The dip is the lowest clear local minimum from 390 to 750 nm, and its place is only rough.", "The crystal is so anisotropic that the film is calculated from the whole tensor of ε, and not from its mean. The film's value is the daylight that passes through flat grains which are much wider than the wavelength, averaged over all their orientations, for unpolarised light that falls face on. A single crystal 10 nm thick would pass 12 to 39%, depending on its orientation. A film whose grains are far smaller than its thickness would pass 22%, by Bruggeman's effective medium. We haven't tested either model of the grains against a measured film, and grains of a size between them can give a value outside both.", "The free electrons' plasma energy is 3.07 eV (2.8 across c and 3.5 along c). The plasmon is given for light polarised along c, where the crystal conducts best. That polarisation's ε₁ first rises through zero at 0.62 eV, but with an ε₂ of 10 that is too damped to count as a plasmon. The lowest zero that is sharp, or has little loss, is the plasmon at 14.43 eV.", "Up to 8 eV, the mean ε₂ of the transitions between bands has local peaks of 22 at 0.8 eV and 24 at 2.2 eV. For light polarised along c, the ε₂ of the transitions between bands first reaches 1 at 0.53 eV. A clear window, in which it stays under 1 just above the plasmon, is looked for only where the plasmon lies under 5 eV.", "At 633 nm, by axis, ε is 17 + 32i across c and 3.3 + 3.6i along c. Depending on the polarisation, it reflects 57% across c and 19% along c, a contrast of 38 points.", "Between 0.5 and 5 eV, a small sphere of it in water absorbs with its most prominent peak at 1.54 eV, where its cross-section for each volume is 10 μm² per μm³ and ε is −0.93 + 5.1i for the polarisation that absorbs most. By 5 eV that cross-section has risen further, to 73. The sphere's plasmon needs ε₁ near −3.5 and a small ε₂.", "From 2.31 eV to 5.71 eV, ε₁ is negative for one polarisation and positive for another, and that is the widest of several such stretches. But to count as hyperbolic it has to be larger in size than ε₂ in both, and no such range is 0.05 eV wide. Within that stretch it comes nearest at 4.00 eV, where ε is −5.4 + 11i across c and 6.5 + 11i along c.", "The remaining notes are on the crystal's structure and ground state.", "Learned potentials relaxed some other structures of this formula and put them higher, and DFT didn't calculate them, so one may still be lower."]}, "run_times": {"this_property": ["r²SCAN single point with independent-particle optics (8 atoms, 360 k-points, 119 bands, k·p interpolation between the k-points): 67 s on 4 vCPUs (AMD EPYC)."]}}